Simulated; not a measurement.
{"series": "Responses to fields and strains: Hf0.5Zr0.5O2 with 2 X on cation sites and 2 anion vacancies, in a cell of 32 formula units, stress-free", "what_changes": "the element X", "about": "These values are gathered from the members' own records, and the series may have further members that aren't given here. A pair of members is compared in the methods that have both. The methods disagree on it if two put it in opposite orders, each by more than any stated margin, and it's otherwise too close to tell if one is within that margin. Signs are counted likewise. A percentage is null where the mean size is within the margin. Agreement between methods doesn't show that they're right.", "quantities": [{"quantity": "the polar phase's mean static permittivity", "methods_and_checks": ["DFT, for one domain at 0 K, from structures that the learned potential PET-MAD proposed. Each functional has its own relaxations. Against measurements, the static permittivity of stress-free cells in r²SCAN+rVV10 had errors of −31 to +145% (8 values) in HfO2 and its alloys and −11 to +27% (6 values) in ZrO2 and its alloys."], "members": [{"member": "Sr", "r²SCAN+rVV10": 23.2, "r²SCAN": 24.1, "PBEsol": 24.5, "LDA": 23.1, "HSE06": 23.4}, {"member": "Mg", "r²SCAN+rVV10": 23.1, "r²SCAN": 23.5, "PBEsol": 24.3, "LDA": 23.4, "HSE06": 22.6}, {"member": "Ca", "r²SCAN+rVV10": 22.8, "r²SCAN": 23.4, "PBEsol": 24.1, "LDA": 22.9, "HSE06": 22.6}, {"member": "Ba", "r²SCAN+rVV10": 23.5, "r²SCAN": 24.4, "PBEsol": 25.0, "LDA": 23.3, "HSE06": 24.0}, {"member": "Be", "r²SCAN+rVV10": 23.3, "r²SCAN": 23.9, "PBEsol": 24.5, "LDA": 23.4, "HSE06": 22.9}, {"member": "Zn", "r²SCAN+rVV10": 23.4, "r²SCAN": 24.0, "PBEsol": 24.6, "LDA": 23.6, "HSE06": 23.0}, {"member": "Cd", "r²SCAN+rVV10": 22.5, "r²SCAN": 23.1, "PBEsol": 23.8, "LDA": 22.6, "HSE06": 22.3}, {"member": "Pb", "r²SCAN+rVV10": 23.8, "r²SCAN": 24.6, "PBEsol": 25.2, "LDA": 23.8, "HSE06": 23.9}, {"member": "Ni", "note": "Its own record lists a doubt. In LDA the polar phase's gap is under 0.6 eV, where a functional's error in the gap can weigh heavily on the responses.", "r²SCAN+rVV10": 22.9, "r²SCAN": 23.4, "PBEsol": 24.0, "LDA": 23.0, "HSE06": 22.5}, {"member": "Co", "note": "Its own record lists a doubt. In PBEsol the polar phase's gap is under 0.6 eV, where a functional's error in the gap can weigh heavily on the responses.", "r²SCAN+rVV10": 23.0, "r²SCAN": 23.6, "PBEsol": 24.2, "HSE06": 22.6}, {"member": "Mn", "r²SCAN+rVV10": 22.6, "r²SCAN": 23.3, "PBEsol": 24.1, "LDA": 22.9, "HSE06": 22.4}], "agreement": {"margin": 0.2, "all methods": {"on_each_member's_sign": {"agree": 11, "disagree": 0}, "on_each_pair's_order": {"agree": 27, "disagree": 4, "too_close_to_tell": 24}}, "r²SCAN against r²SCAN+rVV10": {"on_each_member's_sign": {"agree": 11, "disagree": 0}, "on_each_pair's_order": {"agree": 36, "disagree": 0, "too_close_to_tell": 19}, "mean_difference": 0.655, "mean_absolute_difference_as_percent_of_the_mean_size": 2.8, "mean_absolute_difference_in_changes_between_members_as_percent_of_their_mean_size": 38.0}, "PBEsol against r²SCAN+rVV10": {"on_each_member's_sign": {"agree": 11, "disagree": 0}, "on_each_pair's_order": {"agree": 34, "disagree": 0, "too_close_to_tell": 21}, "mean_difference": 1.29, "mean_absolute_difference_as_percent_of_the_mean_size": 5.6, "mean_absolute_difference_in_changes_between_members_as_percent_of_their_mean_size": 31.8}, "HSE06 against r²SCAN+rVV10": {"on_each_member's_sign": {"agree": 11, "disagree": 0}, "on_each_pair's_order": {"agree": 34, "disagree": 0, "too_close_to_tell": 21}, "mean_difference": -0.173, "mean_absolute_difference_as_percent_of_the_mean_size": 1.4, "mean_absolute_difference_in_changes_between_members_as_percent_of_their_mean_size": 73.6}, "LDA against r²SCAN+rVV10": {"on_each_member's_sign": {"agree": 10, "disagree": 0}, "on_each_pair's_order": {"agree": 26, "disagree": 0, "too_close_to_tell": 19}, "mean_difference": 0.09, "mean_absolute_difference_as_percent_of_the_mean_size": 0.6, "mean_absolute_difference_in_changes_between_members_as_percent_of_their_mean_size": 37.2}}}, {"quantity": "the polar phase's e33, in C/m²", "methods_and_checks": ["DFT, for one domain at 0 K, from structures that the learned potential PET-MAD proposed. Each functional has its own relaxations. Signs are for an axis along the polarisation, as counted from the fluorite structure. This quantity wasn't checked against measurements in HfO2 or ZrO2."], "members": [{"member": "Sr", "r²SCAN": -1.29, "LDA": -1.59, "HSE06": -1.22}, {"member": "Mg", "r²SCAN": -0.7, "PBEsol": -0.77, "LDA": -0.85, "HSE06": -0.7}, {"member": "Ca", "r²SCAN": -1.02, "PBEsol": -1.1, "LDA": -1.3, "HSE06": -0.95}, {"member": "Ba", "r²SCAN": -1.4, "LDA": -1.76, "HSE06": -1.4}, {"member": "Be", "r²SCAN": -0.58, "PBEsol": -0.58, "LDA": -0.58, "HSE06": -0.56}, {"member": "Zn", "PBEsol": -0.91, "LDA": -1.0, "HSE06": -0.82}, {"member": "Cd", "r²SCAN": -0.99, "PBEsol": -1.09, "LDA": -1.29, "HSE06": -0.95}, {"member": "Pb", "PBEsol": -1.29, "LDA": -1.51, "HSE06": -1.15}, {"member": "Ni", "note": "Its own record lists a doubt. In LDA the polar phase's gap is under 0.6 eV, where a functional's error in the gap can weigh heavily on the responses.", "r²SCAN": -0.76, "PBEsol": -0.85, "LDA": -0.96, "HSE06": -0.75}, {"member": "Co", "note": "Its own record lists a doubt. In PBEsol the polar phase's gap is under 0.6 eV, where a functional's error in the gap can weigh heavily on the responses.", "HSE06": -0.75}, {"member": "Mn", "r²SCAN": -1.03, "PBEsol": -1.16, "LDA": -1.35, "HSE06": -0.99}]}, {"quantity": "the polar phase's d33 with its plane clamped, in pm/V", "methods_and_checks": ["DFT, for one domain at 0 K, from structures that the learned potential PET-MAD proposed. Each functional has its own relaxations. Signs are for an axis along the polarisation, as counted from the fluorite structure. This quantity wasn't checked against measurements in HfO2 or ZrO2."], "members": [{"member": "Sr", "r²SCAN": -3.72, "PBEsol": -4.04, "LDA": -4.55, "HSE06": -3.42}, {"member": "Mg", "r²SCAN": -1.78, "PBEsol": -2.03, "LDA": -2.13, "HSE06": -1.74}, {"member": "Ca", "r²SCAN": -2.72, "PBEsol": -3.07, "LDA": -3.43, "HSE06": -2.48}, {"member": "Ba", "r²SCAN": -4.3, "PBEsol": -4.84, "LDA": -5.43, "HSE06": -4.27}, {"member": "Be", "r²SCAN": -1.51, "PBEsol": -1.56, "LDA": -1.48, "HSE06": -1.45}, {"member": "Zn", "PBEsol": -2.43, "LDA": -2.53, "HSE06": -2.05}, {"member": "Cd", "r²SCAN": -2.67, "PBEsol": -3.07, "LDA": -3.49, "HSE06": -2.48}, {"member": "Pb", "r²SCAN": -3.47, "LDA": -4.49, "HSE06": -3.28}, {"member": "Ni", "note": "Its own record lists a doubt. In LDA the polar phase's gap is under 0.6 eV, where a functional's error in the gap can weigh heavily on the responses.", "r²SCAN": -1.95, "PBEsol": -2.29, "LDA": -2.47, "HSE06": -1.88}, {"member": "Co", "note": "Its own record lists a doubt. In PBEsol the polar phase's gap is under 0.6 eV, where a functional's error in the gap can weigh heavily on the responses.", "r²SCAN": -2.03, "PBEsol": -2.44, "HSE06": -1.88}, {"member": "Mn", "r²SCAN": -2.72, "LDA": -3.59, "HSE06": -2.55}]}, {"quantity": "the tetragonal phase's mean static permittivity", "methods_and_checks": ["DFT, for one domain at 0 K, from structures that the learned potential PET-MAD proposed. Each functional has its own relaxations. Against measurements, the static permittivity of stress-free cells in r²SCAN+rVV10 had errors of −31 to +145% (8 values) in HfO2 and its alloys and −11 to +27% (6 values) in ZrO2 and its alloys."], "members": [{"member": "Sr", "note": "In every method the tetragonal cell has distorted with the cell's own period, and only 36 to 44% of the Hf and Zr that could have eight bonds keep them. That can halve its permittivity.", "r²SCAN+rVV10": 32.2, "r²SCAN": 32.6, "PBEsol": 33.9, "LDA": 34.2, "HSE06": 31.2}, {"member": "Mg", "note": "In r²SCAN+rVV10, r²SCAN, PBEsol and HSE06 the tetragonal cell has distorted with the cell's own period, and only 49 to 71% of the Hf and Zr that could have eight bonds keep them. That can halve its permittivity.", "r²SCAN+rVV10": 39.3, "r²SCAN": 30.8, "PBEsol": 43.7, "LDA": 37.9, "HSE06": 30.0}, {"member": "Ca", "note": "In every method the tetragonal cell has distorted with the cell's own period, and only 40 to 53% of the Hf and Zr that could have eight bonds keep them. That can halve its permittivity.", "r²SCAN+rVV10": 32.0, "r²SCAN": 31.7, "PBEsol": 40.0, "LDA": 33.7, "HSE06": 34.1}, {"member": "Ba", "note": "In every method the tetragonal cell has distorted with the cell's own period, and only 31 to 40% of the Hf and Zr that could have eight bonds keep them. That can halve its permittivity. The tetragonal phase's ions don't respond linearly to fields of ±1 MV/cm in r²SCAN+rVV10, so its linear values may hold only for much smaller ones.", "r²SCAN+rVV10": 39.4, "r²SCAN": 30.4, "PBEsol": 31.7, "LDA": 30.7, "HSE06": 28.3}, {"member": "Be", "note": "In r²SCAN and HSE06 the tetragonal cell has distorted with the cell's own period, and only 40% of the Hf and Zr that could have eight bonds keep them. That can halve its permittivity. The other methods are in a less distorted form.", "r²SCAN+rVV10": 36.9, "r²SCAN": 24.9, "PBEsol": 39.3, "LDA": 36.0, "HSE06": 23.5}, {"member": "Zn", "r²SCAN+rVV10": 40.5, "r²SCAN": 47.9, "PBEsol": 43.4, "LDA": 36.6, "HSE06": 43.1}, {"member": "Cd", "note": "In every method the tetragonal cell has distorted with the cell's own period, and only 40 to 53% of the Hf and Zr that could have eight bonds keep them. That can halve its permittivity.", "r²SCAN+rVV10": 29.7, "r²SCAN": 30.8, "PBEsol": 32.3, "LDA": 38.5, "HSE06": 33.2}, {"member": "Pb", "note": "In every method the tetragonal cell has distorted with the cell's own period, and only 31 to 36% of the Hf and Zr that could have eight bonds keep them. That can halve its permittivity.", "r²SCAN+rVV10": 28.0, "r²SCAN": 29.2, "PBEsol": 29.7, "LDA": 29.3, "HSE06": 29.2}, {"member": "Ni", "note": "In r²SCAN+rVV10, r²SCAN, PBEsol and HSE06 the tetragonal cell has distorted with the cell's own period, and only 44 to 71% of the Hf and Zr that could have eight bonds keep them. That can halve its permittivity.", "r²SCAN+rVV10": 37.0, "r²SCAN": 31.6, "PBEsol": 34.8, "LDA": 35.1, "HSE06": 30.4}, {"member": "Co", "note": "In r²SCAN and HSE06 the tetragonal cell has distorted with the cell's own period, and only 71 to 76% of the Hf and Zr that could have eight bonds keep them. That can halve its permittivity. In LDA the tetragonal phase's gap is under 0.6 eV, where a functional's error in the gap can weigh heavily on the responses.", "r²SCAN+rVV10": 39.3, "r²SCAN": 43.6, "PBEsol": 43.4, "LDA": 36.9, "HSE06": 41.8}, {"member": "Mn", "r²SCAN+rVV10": 41.1, "r²SCAN": 46.6, "PBEsol": 45.3, "LDA": 39.0, "HSE06": 44.0}], "agreement": {"margin": 0.4, "all methods": {"on_each_member's_sign": {"agree": 11, "disagree": 0}, "on_each_pair's_order": {"agree": 26, "disagree": 26, "too_close_to_tell": 3}}, "r²SCAN against r²SCAN+rVV10": {"on_each_member's_sign": {"agree": 11, "disagree": 0}, "on_each_pair's_order": {"agree": 35, "disagree": 12, "too_close_to_tell": 8}, "mean_difference": -1.39, "mean_absolute_difference_as_percent_of_the_mean_size": 13.9, "mean_absolute_difference_in_changes_between_members_as_percent_of_their_mean_size": 141.0}, "PBEsol against r²SCAN+rVV10": {"on_each_member's_sign": {"agree": 11, "disagree": 0}, "on_each_pair's_order": {"agree": 41, "disagree": 7, "too_close_to_tell": 7}, "mean_difference": 2.01, "mean_absolute_difference_as_percent_of_the_mean_size": 10.6, "mean_absolute_difference_in_changes_between_members_as_percent_of_their_mean_size": 79.8}, "LDA against r²SCAN+rVV10": {"on_each_member's_sign": {"agree": 11, "disagree": 0}, "on_each_pair's_order": {"agree": 36, "disagree": 13, "too_close_to_tell": 6}, "mean_difference": -0.682, "mean_absolute_difference_as_percent_of_the_mean_size": 8.9, "mean_absolute_difference_in_changes_between_members_as_percent_of_their_mean_size": 88.9}, "HSE06 against r²SCAN+rVV10": {"on_each_member's_sign": {"agree": 11, "disagree": 0}, "on_each_pair's_order": {"agree": 33, "disagree": 16, "too_close_to_tell": 6}, "mean_difference": -2.42, "mean_absolute_difference_as_percent_of_the_mean_size": 14.2, "mean_absolute_difference_in_changes_between_members_as_percent_of_their_mean_size": 133.9}}}, {"quantity": "the monoclinic phase's mean static permittivity", "methods_and_checks": ["DFT, for one domain at 0 K, from structures that the learned potential PET-MAD proposed. Each functional has its own relaxations. Against measurements, the static permittivity of stress-free cells in r²SCAN+rVV10 had errors of −31 to +145% (8 values) in HfO2 and its alloys and −11 to +27% (6 values) in ZrO2 and its alloys."], "members": [{"member": "Sr", "r²SCAN+rVV10": 18.6, "r²SCAN": 19.1, "PBEsol": 19.5, "LDA": 18.4, "HSE06": 18.4}, {"member": "Mg", "r²SCAN+rVV10": 17.6, "r²SCAN": 18.0, "PBEsol": 18.5, "LDA": 17.6, "HSE06": 17.4}, {"member": "Ca", "r²SCAN+rVV10": 18.0, "r²SCAN": 18.5, "PBEsol": 19.0, "LDA": 17.9, "HSE06": 17.8}, {"member": "Ba", "r²SCAN+rVV10": 19.0, "r²SCAN": 19.5, "PBEsol": 20.0, "LDA": 18.8, "HSE06": 18.9}, {"member": "Be", "r²SCAN+rVV10": 17.0, "r²SCAN": 17.4, "PBEsol": 17.9, "LDA": 17.0, "HSE06": 16.8}, {"member": "Zn", "r²SCAN+rVV10": 18.0, "r²SCAN": 18.4, "PBEsol": 18.9, "LDA": 18.0, "HSE06": 17.7}, {"member": "Cd", "r²SCAN+rVV10": 18.0, "r²SCAN": 18.5, "PBEsol": 19.0, "LDA": 18.0, "HSE06": 17.8}, {"member": "Pb", "r²SCAN+rVV10": 19.8, "r²SCAN": 20.2, "PBEsol": 20.8, "LDA": 19.8, "HSE06": 19.5}, {"member": "Ni", "note": "Its own record lists a doubt. In LDA the monoclinic phase's gap is under 0.6 eV, where a functional's error in the gap can weigh heavily on the responses.", "r²SCAN+rVV10": 17.6, "r²SCAN": 18.0, "PBEsol": 18.7, "LDA": 17.9, "HSE06": 17.4}, {"member": "Co", "note": "Its own record lists a doubt. In LDA the monoclinic phase's gap is under 0.6 eV, where a functional's error in the gap can weigh heavily on the responses.", "r²SCAN+rVV10": 17.9, "r²SCAN": 18.3, "PBEsol": 19.0, "LDA": 18.1, "HSE06": 17.6}, {"member": "Mn", "r²SCAN+rVV10": 18.0, "r²SCAN": 18.5, "PBEsol": 19.1, "LDA": 18.2, "HSE06": 17.7}], "agreement": {"margin": 0.2, "all methods": {"on_each_member's_sign": {"agree": 11, "disagree": 0}, "on_each_pair's_order": {"agree": 38, "disagree": 0, "too_close_to_tell": 17}}, "r²SCAN against r²SCAN+rVV10": {"on_each_member's_sign": {"agree": 11, "disagree": 0}, "on_each_pair's_order": {"agree": 44, "disagree": 0, "too_close_to_tell": 11}, "mean_difference": 0.445, "mean_absolute_difference_as_percent_of_the_mean_size": 2.5, "mean_absolute_difference_in_changes_between_members_as_percent_of_their_mean_size": 6.6}, "PBEsol against r²SCAN+rVV10": {"on_each_member's_sign": {"agree": 11, "disagree": 0}, "on_each_pair's_order": {"agree": 43, "disagree": 0, "too_close_to_tell": 12}, "mean_difference": 0.991, "mean_absolute_difference_as_percent_of_the_mean_size": 5.5, "mean_absolute_difference_in_changes_between_members_as_percent_of_their_mean_size": 11.4}, "LDA against r²SCAN+rVV10": {"on_each_member's_sign": {"agree": 11, "disagree": 0}, "on_each_pair's_order": {"agree": 39, "disagree": 0, "too_close_to_tell": 16}, "mean_difference": 0.0182, "mean_absolute_difference_as_percent_of_the_mean_size": 0.6, "mean_absolute_difference_in_changes_between_members_as_percent_of_their_mean_size": 21.9}, "HSE06 against r²SCAN+rVV10": {"on_each_member's_sign": {"agree": 11, "disagree": 0}, "on_each_pair's_order": {"agree": 42, "disagree": 0, "too_close_to_tell": 13}, "mean_difference": -0.227, "mean_absolute_difference_as_percent_of_the_mean_size": 1.3, "mean_absolute_difference_in_changes_between_members_as_percent_of_their_mean_size": 8.3}}}]}